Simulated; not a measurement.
{"formula": "Ba5Ru2O9Cl2", "space_group": "P6_3/mmc", "property": "altermagnetism and spin splitting", "method": {"name": "r²SCAN", "program": "dft", "known_error": "Its classing of a given order agreed with a second analysis for all 137 antiferromagnets in our tests, so it is as sure as the calculated order and structure."}, "notes": ["These values belong to the calculated collinear order, which may well not be the real one, and another order would have others.", "The remaining notes are on the crystal's structure and ground state.", "A non-collinear magnetic order, of which none was calculated, may be lower.", "r²SCAN can choose the wrong magnetic order, or give one to a crystal that really has none."], "caution": "The crystal's structure or ground state is in some doubt; see the notes after the results.", "values": {"is_altermagnet": false, "largest_spin_moment_within_a_sphere_μB": 1.42, "best_other_order_less_best_altermagnet_meV_per_magnetic_atom": -8.7}, "structure": {"cell": {"a": 5.833, "c": 25.083}, "sites": [["Ba", "2c", "1/3", "2/3", 0.25], ["Ba", "4f", "1/3", "2/3", 0.0828], ["Ba", "4f", "1/3", "2/3", 0.6709], ["Ru", "4e", 0, 0, 0.1941], ["O", "6h", 0.8491, 0.6982, 0.25], ["O", "12k", 0.1599, 0.3198, 0.1562], ["Cl", "4f", "1/3", "2/3", 0.5458]], "relaxed_in": "r²SCAN", "starting_structure": "a measured one from the Crystallography Open Database"}, "ground_state": {"method": "r²SCAN", "program": "dft", "energy_above_hull_meV_per_atom": 0, "magnetic_order": "antiferromagnetic"}, "notes_on_the_results": {"notes": ["In the calculated order, spins are opposed in all of the Ru–Ru pairs at 2.81 Å. The real crystal's pattern can be another.", "It isn't an altermagnet, since a translation takes one spin's atoms to the other's, which makes the two spins' bands the same at every k-point. Of the orders that were searched, the best altermagnet lies 8.7 meV per Ru higher. That compares the best order of each sort on the structure and k-points of the search's rougher runs, and so leaves out what each gains by relaxing.", "The remaining notes are on the crystal's structure and ground state.", "Without a U, the gap in r²SCAN of a compound with moments on an open d shell can be several times too narrow.", "The ground state leaves out spin–orbit coupling, which is strong on Ru, and can change or remove the moments, and with them the order and any gap."]}}